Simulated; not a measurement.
{"formula": "LaMoO4", "space_group": "I4_1/a", "property": "band gap", "method": {"name": "HSE06, without phonons or spin–orbit coupling", "program": "dft", "known_error": "In our one test on a magnet of a 4d or 5d metal HSE06's gap was about 2 eV wider than the measured one, and in 44 magnetic insulators of 3d metals it missed by 0.7 eV on average."}, "notes": ["Those differ slightly, which adds to the error of any difference between the runs, and can by itself fail a check.", "The least direct gap is taken within one spin.", "HSE06's band edges were sought on its k-mesh, at points where the ground state's bands lie at or near their edges, and where its own levels pointed to a narrower gap. So a place that symmetry doesn't fix is usually taken from those bands, and is only rough.", "An atomic sphere holds only a third to three quarters of a 4d or 5d ion's spin.", "Coordinates of k are in the reciprocal axes of the conventional cell.", "The remaining notes are on the crystal's structure and ground state.", "The gap in r²SCAN+U may be too narrow, but a U on Mo or W can also open a gap in a crystal that is really a metal.", "r²SCAN+U can choose the wrong magnetic order, or give one to a crystal that really has none.", "A U can give moments to a compound with one d electron that really has none, as it does the metal SrVO₃, and VO₂, whose ions really pair."], "caution": "Some of these results are doubtful; see the notes after them.", "structure": {"origin_choice": 2, "cell": {"a": 5.411, "c": 11.665}, "sites": [["La", "4a", 0, 0.25, 0.125], ["Mo", "4b", 0, 0.25, 0.625], ["O", "16f", 0.1552, 0.0019, 0.2963]], "relaxed_in": "r²SCAN+U (U = 2.7 eV on Mo)", "starting_structure": "a calculated one from the Alexandria database"}, "values": {"band_gap_eV": 1.65, "gap_type": "indirect", "valence_top_at": "Γ", "conduction_bottom_at": "near k = (0, 0, 0.88)", "least_direct_gap_eV": 1.78, "least_direct_gap_at": "Γ", "sizes_of_the_largest_moments_within_atomic_spheres_μB": {"Mo": 0.45}}, "ground_state": {"method": "r²SCAN+U", "program": "dft", "energy_above_hull_meV_per_atom": 24, "band_gap_eV": 1.19, "magnetic_order": "ferromagnetic", "kind_of_order_is_decided_in_this_method": false}, "notes_on_the_results": {"notes": ["Both edges belong to the majority spin.", "HSE06 can hold up moments and open a false gap in a compound of a 4d or 5d metal that is really a metal, as many ruthenates and molybdates are.", "The remaining notes are on the crystal's structure and ground state.", "Another structure of this formula, one from Alexandria in space group C2/c, lies 14 meV per atom below the crystal.", "The magnetic order is undecided, since the lowest states are too close to rank with confidence.", "The gap depends on the order: in r²SCAN+U and on the same k-points, another state, with opposed spins and no net moment, has a gap that is 0.09 eV wider."]}, "run_times": {"this_property": ["HSE06 single point with band energies (12 atoms, 4×4×4 k-mesh, bands at 3 k-points, spin-polarised): 37 s on 16 vCPUs (AMD EPYC).", "PBEsol+U single point, 2 runs (12 atoms, 16 k-points, spin-polarised): 6 to 7 s each on 4 vCPUs.", "PBEsol+U search for the lowest filling of the orbitals (12 atoms, 16 k-points, spin-polarised, light settings): 31 s on 4 vCPUs (AMD EPYC).", "HSE06 single point with band energies (12 atoms, 4×4×4 k-mesh, bands at 3 k-points, spin-polarised): 1.8 min on 16 vCPUs (AMD EPYC).", "Together these used 41 vCPU-minutes."]}}